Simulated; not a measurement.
{"formula": "Zr4Ge3Si", "space_group": "Pm", "property": "plasma frequency and Fermi velocity", "method": {"name": "r²SCAN", "program": "The DFT code and BoltzTraP2 26.3.1", "known_error": "In our tests on 28 metals, its plasma frequencies missed the measured ones by 13% in the median and were mostly too high, most of all in the magnets Fe and FeSn, at 1.7 and 2.6 times the measured."}, "notes": ["BoltzTraP2 interpolated the bands from 7770 irreducible k-points. The sums over the Fermi surface are at 300 K, without spin–orbit coupling. The plasma frequency is Drude's, unscreened. All electrons are taken to have one mean free path λ, which isn't calculated. Correlations that make electrons heavier are left out."], "structure": {"cell": {"a": 5.386, "b": 3.877, "c": 7.089, "beta": 90.18}, "sites": [["Zr", "1a", 0, 0, 0], ["Zr", "1a", 0.2386, 0, 0.5112], ["Zr", "1b", 0.4924, 0.5, 0.8562], ["Zr", "1b", 0.7383, 0.5, 0.3608], ["Ge", "1a", 0.5216, 0, 0.1338], ["Ge", "1a", 0.7253, 0, 0.6378], ["Ge", "1b", 0.2157, 0.5, 0.2307], ["Si", "1b", 0.0124, 0.5, 0.7276]], "relaxed_in": "r²SCAN", "starting_structure": "a calculated one from the Open Quantum Materials Database"}, "values": {"plasma_frequency_eV": 2.38, "rms_fermi_velocity_1e5_m_per_s": 4.78, "resistivity_times_mean_free_path_1e-16_ohm_m2": 43.3, "lowest_plasma_frequency_eV": 2.37, "highest_plasma_frequency_eV": 2.39, "resistivity_times_mean_free_path_along_best_axis_1e-16_ohm_m2": 41.8, "resistivity_times_mean_free_path_along_worst_axis_1e-16_ohm_m2": 45.4}, "ground_state": {"method": "r²SCAN", "program": "dft", "energy_above_hull_meV_per_atom": 5, "magnetic_order": "none"}, "notes_on_the_results": {"notes": ["The plasma frequency is 2.39 eV at 18° from a and 2.37 across that direction, with a root mean square of 2.38. On their own k-mesh, these sums have 0.18 states per eV and atom at the Fermi level.", "The resistivity times λ is 41.8 × 10⁻¹⁶ Ω m² along b, 42.9 at 8° from c and 45.4 at 8° from the normal to the bc plane, with a harmonic mean of 43.3."]}, "run_times": {"this_property": ["r²SCAN single point with band energies, 13 runs (8 atoms, 280 k-points): from 15 s (bands at 147 k-points) to 42 s (bands at 1,943 k-points) on 16 vCPUs (AMD EPYC), summing to 5.7 min.", "BoltzTraP2, band interpolation and Boltzmann transport, 4 runs (8 atoms): from 6 s (4 bands, 147 irreducible k-points) to 46 s (5 bands, 2,775 irreducible k-points) on 4 vCPUs (AMD EPYC), summing to 67 s.", "BoltzTraP2, band interpolation and Boltzmann transport (8 atoms, 5 bands, 7,770 irreducible k-points): 4.7 min on 32 vCPUs (AMD EPYC).", "Together these used 4.1 vCPU-hours."]}}